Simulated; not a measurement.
{"formula": "CaSe", "space_group": "Fm-3m", "property": "point defect", "of": {"defect": "N on Se's site"}, "method": {"name": "r²SCAN+rVV10 supercell at one k-point, searched from several starting structures in PBEsol, corrected for its size, and set against HSE06's band edges", "program": "VASP 6.6.1, with our DFT code for the band edges and the permittivity, and pydefect 0.10.1 for the correction", "known_error": "Twenty-four acceptors' levels were 0.26 eV from measured ones on average, and mostly too deep; formation energies were 0.5 eV off for Schottky and Frenkel pairs, nearly all in halides, and a like calculation of neutral oxygen vacancies was 0.8 eV off."}, "notes": ["Charges from +3 to −1 were calculated, in a supercell of 54 atoms whose images lie 12.5 Å apart. There, at one mean-value k-point, away from Γ, VASP relaxed 19 defect structures with PBEsol, and then, with r²SCAN+rVV10, the best at each charge that the defect held. A relaxation stops, often at its first step in the second functional, once it is predicted to gain under 4 meV more in the first or 8 meV in the second, and that gain is counted. One that runs out of steps may have up to 50 meV left. The size correction (after Kumagai and Oba) uses a static permittivity of 10.8.", "N₂ is taken as no richer than at 1000 K and 1 bar, and all else is at 0 K.", "The remaining notes are on the crystal's structure and ground state.", "The gap in r²SCAN+rVV10 is typically 20 to 30% too narrow, by our tests."], "caution": "Some of these results are doubtful; see the notes after them.", "structure": {"cell": {"a": 5.908}, "sites": [["Ca", "4a", 0, 0, 0], ["Se", "4b", 0.5, 0.5, 0.5]], "relaxed_in": "r²SCAN+rVV10", "starting_structure": "a measured one from the Crystallography Open Database"}, "values": {"host_band_gap_eV": 2.97, "stable_charges": null, "transition_levels": [{"charges": "+2/+1", "above_valence_band_eV": null, "below_conduction_band_eV": null}, {"charges": "+1/0", "above_valence_band_eV": null, "below_conduction_band_eV": null}, {"charges": "0/-1", "above_valence_band_eV": 0.85, "below_conduction_band_eV": 2.12}], "formation_energy_with_fermi_level_at_valence_band_top_eV": {"+3": 2.17, "+2": 1.65, "+1": null, "0": 2.13, "-1": 2.98}, "formation_energy_with_fermi_level_in_mid_gap_eV": 1.5, "growth_for_these_energies": {"favours_the_defect": "most", "chemical_potentials_from_elements_at_0_K_eV": {"N": -1.03, "Se": -3.56}, "in_equilibrium_with": ["N₂ gas at 1000 K and 1 bar", "solid Ca₆N₂Se₃ (structure by analogy)"]}, "unpaired_electrons": {"+2": 1, "+1": 0, "0": 1, "-1": 0}, "capture_of_a_carrier": {"charge_before": 0, "captures": "electron", "zero_phonon_line_eV": 2.12, "relaxation_energy_eV": 0.9, "mean_phonon_energy_meV": 25, "huang_rhys_factor": 36.3, "classical_barrier_to_nonradiative_capture_eV": 0.41, "emission_peak_if_radiative_eV": 1.22, "emission_width_at_300_K_eV": 0.53}}, "ground_state": {"method": "r²SCAN+rVV10", "program": "our DFT code", "energy_above_hull_meV_per_atom": 0, "magnetic_order": "none"}, "notes_on_the_results": {"notes": ["Aligned by the mean electrostatic potential, HSE06's valence-band top lies 0.29 eV below r²SCAN+rVV10's, and its conduction-band bottom 0.23 eV above r²SCAN+rVV10's, whose gap is 2.45 eV with the supercell's settings. Unless it is said below, a deep level stays put while those edges move, so its depth changes by that edge's shift.", "At a charge of −1, it has 6 Ca at 2.58 Å, where Se had 6 Ca at 2.95 Å. At a charge of 0, with one unpaired electron and 87% of the atoms' spin on one N, it has 6 Ca at 2.71 to 3.05 Å, where Se had 6 Ca at 2.95 Å. At a charge of +2, with one unpaired electron and 79% of the atoms' spin on one N, it has 1 Se at 1.86 Å and 2 Ca at 2.32 Å, where Se had 6 Ca at 2.95 Å (of which 4 Ca are now 3.67 to 4.99 Å away), and lies 2.2 Å off the site.", "At a charge of 0 the defect can capture an electron from the conduction-band bottom, which frees 2.12 eV. The atoms then move, by 3.5 amu^½ Å in mass-weighted distance, and give 0.90 eV to phonons, so the emission peaks at 1.22 eV. Of that relaxation, 0.21 eV is the correction for the cell's size, mostly for the ions' polarisation beyond it. The motion and its forces are only those within the cell. By the forces that set off that motion, the phonons' mean energy is 25 meV, and so the Huang–Rhys factor is 36. That makes the band 0.35 eV wide at half its height in the cold, and 0.53 eV at 300 K. The two states' parabolas cross 0.41 eV up, which is the classical barrier to capture without light. Any error in HSE06's gap passes into these energies. Stiff modes rule the phonons' mean energy, so the Huang–Rhys factor is a lower bound. In our tests in GaN, this method's emission peaks were 0.15 to 0.9 eV too low.", "The closed shell at a charge of +1 came out unstable beside a stable open one, from whose structure it wasn't started. So a lower form or spin of it may have been missed, and its energy and levels aren't settled.", "These numbers aren't settled, and are only for information. The charges that came out stable are +2, 0 and −1. With the Fermi level at the valence-band top, the formation energy came out at 2.48 eV at a charge of +1. Counted from the valence-band top, the runs put the level (+2/0) at 0.24 eV.", "Its structure at a charge of +1 isn't described here, and may differ by bonds that are broken or made. At a charge of +2 it has moved so far that it is really an interstitial beside a vacancy. Only the nearest neighbours are listed, so longer bonds may be left out. HSE06 often makes so wide a gap too narrow, by a few tenths of an eV or, in the widest, by over 2 eV, so levels may lie further from one edge or both than is given, and one just inside the true gap may be missed. The edges' error also passes into the formation energies of charged states, and of those with a shallow or localised carrier."]}, "run_times": {"this_property": ["Our DFT code, r²SCAN single point, 2 runs (2 atoms): 4 s (6×6×6 k-mesh) and 4 s (9×9×9 k-mesh) on 4 vCPUs (AMD EPYC).", "Our DFT code, r²SCAN single point with band energies, 2 runs (2 atoms, 6×6×6 k-mesh): 4 s (bands at 46 k-points) and 4 s (bands at 6 k-points) on 4 vCPUs (AMD EPYC).", "Our DFT code, HSE06 single point (2 atoms, 6×6×6 k-mesh): 4 s on 16 vCPUs (AMD EPYC).", "Our DFT code, r²SCAN single point with band energies (2 atoms, 7×7×7 k-mesh, bands at 4 k-points): 4 s on 4 vCPUs (AMD EPYC).", "Our DFT code, r²SCAN DFPT Γ-point phonons, permittivity and Born charges with their ground state (2 atoms, 6×6×6 k-mesh, further k-points of its own for the field's response): 11 s on 4 vCPUs (AMD EPYC).", "pydefect, finite-size charge corrections, 23 runs: 2 to 4 s each on 4 vCPUs, summing to 58 s.", "Its runs, timed or not, include those on the perfect crystal, and any on an element, but not those behind its hull of competing phases."]}}